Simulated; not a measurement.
{"formula": "KAl3(SO4)2(OH)6", "space_group": "R-3m", "property": "the elastic constants, and the bulk, shear and Young's moduli", "method": {"name": "small strains, starting from the crystal as relaxed in BLYP", "program": "our DFT code", "run_in": "BLYP", "as_run": ["Our DFT code strained the relaxed crystal, in BLYP."], "by_quantity": ["bulk modulus: BLYP, Hill's mean"], "in_general": "The cell is strained slightly along each independent direction, its atoms are relaxed, and the elastic constants are read from the stresses, in the ground state's own method and magnetic order. The moduli are Hill's means for a dense polycrystal at 0 K. They say how a perfect crystal gives at first, and nothing of when it yields or breaks. Our DFT code, VASP or ABINIT gives the forces and stresses, and our own scripts fit the constants to them. Outside our DFT code they also relax the atoms, and they correct VASP's stress for its cutoff."}, "notes": ["Our DFT code strained the relaxed crystal, in BLYP."], "caution": "Some of these results are doubtful; see the notes after them.", "structure": {"cell": {"a": 7.117, "c": 18.109}, "sites": [["K", "3a", 0, 0, 0], ["Al", "9d", 0.5, 0, 0.5], ["H", "18h", 0.1395, 0.8605, 0.5539], ["S", "6c", 0, 0, 0.2991], ["O", "6c", 0, 0, 0.3803], ["O", "18h", 0.1149, 0.8851, 0.7299], ["O", "18h", 0.1261, 0.8739, 0.1405]], "relaxed_in": "BLYP", "starting_structure": "a measured one from the Crystallography Open Database"}, "values": {"bulk_modulus_in_GPa": 46, "shear_modulus_in_GPa": 39, "Young's_modulus_in_GPa": 91}, "notes_on_the_results": {"notes": ["Elastic constants in GPa (atoms relaxed under strains of about 1%, x along a and y in the plane of a and b): C₁₁ = 152, C₁₂ = 37.0, C₁₃ = 14.7, C₃₃ = 48.0, C₄₄ = 28.8, C₁₄ = 0.2.", "A polycrystal, by Hill's mean: bulk modulus 46.0 GPa, shear modulus 38.7 GPa, Young's modulus 90.6 GPa, Poisson's ratio 0.17. The crystal is so anisotropic that the mean is only a rough guide, since Reuss's and Voigt's bounds put the bulk modulus between 38.2 and 53.8 GPa."]}, "run_times": {"this_calculation": ["Our DFT code, BLYP relaxation in a fixed cell for the elastic constants, 4 runs (26 atoms, 4×4×4 k-mesh): from 9 s (5 steps) to 12 s (6 steps) on 16 vCPUs, summing to 40 s.", "Our DFT code, BLYP relaxation in a fixed cell for the elastic constants (26 atoms, 4×4×4 k-mesh, 1 step): 6 s on 4 vCPUs (AMD EPYC).", "Together these used 11 vCPU-minutes."]}}